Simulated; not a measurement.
{"formula": "K2NaLuF6", "space_group": "Fm-3m", "property": "refractive index and optical absorption", "method": {"name": "r²SCAN by independent particles, moved to HSE06's gap, without excitons, local fields, phonons or spin–orbit coupling", "program": "dft", "known_error": "In our tests on 54 crystals with direct gaps over 1.2 eV, it missed the refractive index measured below the gap by 3% on average, while Abbe numbers were about a quarter too high, and absorption near the edge was often only half the measured."}, "notes": ["r²SCAN puts lutetium's filled 4f level too high, so it may form the valence top here or mix into it, where a real crystal's doesn't.", "The onsets rest on HSE06's gap, which is too narrow in such halides, and leave out excitons, which lower a real edge and so take back part of that error. In our tests on five, that gap lay from 1.5 eV under the measured edge of absorption to 0.3 above it.", "The remaining notes are on the crystal's structure and ground state.", "r²SCAN puts Lu's filled 4f levels above fluorine's 2p band, so a fluoride's gap can be too narrow in r²SCAN. In our tests two Lu fluorides' gaps lay 1.2 to 1.3 eV under those with Y in place of Lu, against 0.2 to 0.3 in HSE06.", "The gap of a halide in r²SCAN is typically 25 to 35% too narrow, by our tests."], "caution": "Some of these results are doubtful; see the notes after them.", "structure": {"cell": {"a": 8.648}, "sites": [["K", "8c", 0.25, 0.25, 0.25], ["Na", "4a", 0, 0, 0], ["Lu", "4b", 0.5, 0.5, 0.5], ["F", "24e", 0.2557, 0, 0]], "relaxed_in": "r²SCAN", "starting_structure": "a calculated one from the Open Quantum Materials Database"}, "values": {"refractive_index_at_long_wavelengths": 1.4, "electronic_permittivity": 1.96, "refractive_index_at_589_nm": 1.41, "abbe_number": 110, "onset_of_direct_absorption_at_1_per_μm_eV": 8.53, "onset_above_band_gap_eV": 0.13, "onset_of_direct_absorption_at_10_per_μm_eV": 10.76, "direct_absorption_at_589_nm_per_μm": 0, "efficiency_of_an_ideal_solar_cell_0.5_μm_thick_by_direct_absorption_percent": 0.0}, "ground_state": {"method": "r²SCAN", "program": "dft", "energy_above_hull_meV_per_atom": 30, "magnetic_order": "none"}, "notes_on_the_results": {"notes": ["Every transition is moved up by 2.26 eV, which makes the least direct gap 8.39 eV, as in HSE06. That is also its band gap.", "The transition across r²SCAN's least direct gap, at Γ, is weak: its Kane energy 2|p|²/m is 0.74 eV, as a mean over polarisations. That is summed over the 3 transitions within about 0.03 eV of the lowest. The first transition at that point whose mean Kane energy is 1 eV or more lies 1.78 eV higher.", "Up to 15 eV, the mean ε₂, smoothed by 0.1 eV, has peaks of 2.2 at 11.3 eV and 3.0 at 12.9 eV.", "Spin–orbit coupling, which is left out, narrows the least direct gap by 0.25 eV, and may move the onsets by as much.", "The remaining notes are on the crystal's structure and ground state.", "Another structure of this formula, one built by analogy with a form of K₂NaInF₆, in space group P2_1/c, lies 18 meV per atom below the crystal."]}, "run_times": {"this_property": ["HSE06 single point with band energies (10 atoms, 3×3×3 k-mesh, bands at 3 k-points): 16 s on 16 vCPUs (Intel Xeon).", "r²SCAN single point with independent-particle optics (10 atoms, 5×5×5 k-mesh, 88 bands, k·p interpolation between the k-points): 33 s on 4 vCPUs (Intel Xeon).", "r²SCAN single point with independent-particle optics (10 atoms, 5×5×5 k-mesh, 1 k-point for the optics, 28 empty bands): 9 s on 4 vCPUs (Intel Xeon).", "Together these used 7.1 vCPU-minutes."]}}